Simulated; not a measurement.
{"formula": "BaCaFeN2", "space_group": "C2/m", "property": "magnetic ground state among collinear orders", "method": {"name": "r²SCAN", "program": "dft", "known_error": "On insulators without a U in our tests, it told rightly whether a magnet has a net moment or is an antiferromagnet in 124 of 135, missed measured ordered moments by 0.4 μB on average, and gave an order to 9 of 22 that really have none. Its competing phases and elements may have used one too. Put on one zero, their energies agreed within 0.13 meV per atom in nine of ten, but about one magnetic run in fifty ended in another state."}, "notes": ["The moments are spins alone, and a site's is that within a sphere whose radius is about 0.4 of its atom's shortest bond.", "A label such as N1 counts that element's sites, in the structure's order.", "r²SCAN puts the magnetic metals Cr, Fe and Co too low in energy beside many of their compounds, so this crystal's energy above the hull may be too high."], "caution": "Some of these results are doubtful; see the notes after them.", "values": {"magnetic_order": "antiferromagnetic", "kind_of_order_is_decided_in_this_method": true, "net_moment_μB_per_formula_unit": 0.0, "site_moments_μB": {"Fe": [2.49, -2.49], "N1": [0.08, -0.08]}, "list_of_orders": [{"order": "the ground state's order (spins opposed in all of the Fe–Fe pairs at 2.40 Å, none at 4.98 Å, none at 5.22 Å and half at 5.54 Å)", "energy_meV_per_magnetic_atom": -360}, {"order": "spins opposed in all of the Fe–Fe pairs at 2.40 Å, all at 4.98 Å, half at 5.22 Å and 1/4 at 5.54 Å", "energy_meV_per_magnetic_atom": -357}, {"order": "spins opposed in all of the Fe–Fe pairs at 2.40 Å, none at 4.98 Å, none at 5.22 Å and all at 5.54 Å", "energy_meV_per_magnetic_atom": -356}, {"order": "spins opposed in all of the Fe–Fe pairs at 2.40 Å, none at 4.98 Å, all at 5.22 Å and all at 5.54 Å", "energy_meV_per_magnetic_atom": -355}, {"order": "parallel spins", "energy_meV_per_magnetic_atom": 0}]}, "structure": {"cell": {"a": 12.514, "b": 4.984, "c": 8.276, "beta": 130.36}, "sites": [["Ba", "4i", 0.0765, 0, 0.3562], ["Ca", "4i", 0.3089, 0, 0.1631], ["Fe", "4i", 0.3745, 0, 0.8845], ["N", "4i", 0.1919, 0, 0.784], ["N", "4i", 0.4917, 0, 0.8177]], "relaxed_in": "r²SCAN", "starting_structure": "a calculated one, made by putting other elements into a structure from the Materials Project or the Crystallography Open Database and relaxing it with the learned potential PET-OMat"}, "ground_state": {"method": "r²SCAN", "program": "dft", "energy_above_hull_meV_per_atom": 35}, "notes_on_the_results": {"notes": ["By their coarse meshes of k-points, the list's energies can be several meV off.", "Spins are opposed in all of the Fe–Fe pairs at 2.40 Å. The spins form alternating (101) layers, 2.1 Å apart.", "This is the lowest state found from 26 collinear starts. The list's distances and energies, per Fe, are from rougher runs with fewer k-points, on one structure close to the final one. With the two compared states relaxed and with the full k-points, this state lies 344 meV per Fe below parallel spins. The list leaves out further states, from −347 up.", "Without a U, the gap in r²SCAN of a compound with moments on an open d shell can be several times too narrow."]}}